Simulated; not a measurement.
{"formula": "ScAl7N8", "space_group": "Cm", "property": "elastic stiffness", "method": {"name": "r²SCAN, from the stresses under strains of about 1% with the atoms relaxed, at 0 K", "program": "dft", "known_error": "In our tests of r²SCAN on semiconductors and insulators without moments, the bulk modulus was typically 6% from the measured one (167 crystals), and the shear modulus 4%, mostly too high (57)."}, "notes": ["The constants are the independent ones, in Voigt's notation, with x along a and y in the plane of a and b.", "The first three moduli are a polycrystal's, as Hill's means of Reuss's and Voigt's bounds, and they give the sound speeds and the Debye temperature. The hydrostatic bulk modulus is a single crystal's, in the limit of zero pressure. The minimum conductivity is Cahill's estimate of what vibrations alone would carry in the same solid fully disordered, at high temperature, and isn't the crystal's.", "An elastically stable crystal can still have unstable vibrations.", "The remaining notes are on the crystal's structure and ground state.", "The gap in r²SCAN is typically 20 to 30% too narrow, by our tests."], "values": {"bulk_modulus_GPa": 199, "shear_modulus_GPa": 109, "young_modulus_GPa": 276, "poisson_ratio": 0.27, "elastically_stable": true, "elastic_constants_GPa": {"C11": 311, "C12": 122, "C13": 121, "C22": 358, "C23": 139, "C33": 363, "C44": 109, "C55": 109, "C66": 110, "C15": -1.8, "C25": 4.1, "C35": -0.3, "C46": 3.3}, "density_g_per_cm3": 3.3, "hydrostatic_bulk_modulus_GPa": 198, "bulk_modulus_bounds_GPa": [198, 200], "shear_modulus_bounds_GPa": [109, 109], "universal_anisotropy_index": 0.02, "bulk_over_shear_modulus": 1.82, "young_moduli_along_x_y_z_GPa": [252, 283, 290], "linear_compressibilities_along_x_y_z_per_TPa": [2.03, 1.52, 1.5], "longitudinal_sound_speed_km_per_s": 10.2, "transverse_sound_speed_km_per_s": 5.74, "mean_sound_speed_km_per_s": 6.39, "debye_temperature_K": 859, "minimum_lattice_thermal_conductivity_W_per_m_K": 2.5}, "structure": {"cell": {"a": 10.037, "b": 6.321, "c": 7.426, "beta": 132.42}, "sites": [["Sc", "2a", 0, 0, 0], ["Al", "2a", 0.0914, 0, 0.6677], ["Al", "2a", 0.5068, 0, 0.0055], ["Al", "2a", 0.5827, 0, 0.6645], ["Al", "4b", 0.2544, 0.253, 0.5017], ["Al", "4b", 0.3413, 0.2476, 0.1728], ["N", "2a", 0.2063, 0, 1.0004], ["N", "2a", 0.2828, 0, 0.6683], ["N", "2a", 0.7004, 0, 0.0034], ["N", "2a", 0.762, 0, 0.6476], ["N", "4b", 0.0329, 0.2643, 0.1804], ["N", "4b", 0.4455, 0.2523, 0.5033]], "relaxed_in": "r²SCAN", "starting_structure": "an ordered model of a disordered alloy, made by putting other elements into a structure from the Materials Project or the Crystallography Open Database and relaxing it with the learned potential PET-OMat"}, "ground_state": {"method": "r²SCAN", "program": "dft", "energy_above_hull_meV_per_atom": 84, "magnetic_order": "none"}, "run_times": {"this_property": ["r²SCAN relaxation in a fixed cell for the elastic constants, 8 runs (16 atoms, 108 k-points): from 9 s (1 step) to 41 s (5 steps) on 4 vCPUs, summing to 4.0 min.", "r²SCAN relaxation in a fixed cell for the elastic constants (16 atoms, 108 k-points, 5 steps): 12 s on 16 vCPUs (Intel Xeon 6975P-C).", "Together these used 19 vCPU-minutes."]}}